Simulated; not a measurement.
{"formula": "Cd3SiO5", "space_group": "P4/nmm", "property": "self-trapping of a carrier as a small polaron", "of": {"carrier": "electron"}, "method": {"name": "r²SCAN supercell at one k-point, searched from several distortions in PBEsol, with the carrier's self-interaction avoided by taking its energy from an orbital of the distorted, neutral cell and its forces from a run with a twentieth of it", "program": "VASP 6.6.1, with our DFT code for the permittivities", "known_error": "In 34 cases in oxides and halides, of which only three were free holes, it agreed with measurement on whether a carrier traps itself."}, "notes": ["A starting distortion around a single atom was calculated for Cd, and for no other element.", "Only a few of the crystal's bonds and sites were distorted, so a trap elsewhere isn't ruled out.", "The remaining notes are on the crystal's structure and ground state.", "The gap of an oxide of Zn, Cd, In or tetravalent Sn in r²SCAN is often half the real one."], "structure": {"origin_choice": 2, "cell": {"a": 6.827, "c": 4.997}, "sites": [["Cd", "2c", 0.25, 0.25, 0.4647], ["Cd", "4d", 0, 0, 0], ["Si", "2b", 0.75, 0.25, 0.5], ["O", "2c", 0.25, 0.25, 0.8938], ["O", "8i", 0.25, 0.5607, 0.3008]], "relaxed_in": "r²SCAN", "starting_structure": "a calculated one from the Materials Project"}, "values": {"trapping_energy_eV": 0.0}, "ground_state": {"method": "r²SCAN", "program": "our DFT code", "energy_above_hull_meV_per_atom": 1, "magnetic_order": "none"}, "notes_on_the_results": {"notes": ["The supercell has 72 atoms, and its images lie 10.0 Å apart. In that cell, at one mean-value k-point, away from Γ, VASP relaxed three starting distortions with PBEsol, in which none bound the electron, and then the likeliest of them with r²SCAN. In r²SCAN, at that k-point, the undistorted cell's lowest empty orbital is 51% on O and 46% on Cd, counting only what lies within spheres about the atoms, which would miss much of it if it is s-like.", "No self-trapped electron was found. From the likeliest starting structure it spread too far to count as localised in both functionals, even when the forces that it exerts on the atoms were artificially increased. So the trapping energy is given as 0. A large polaron, wider than the cell, isn't ruled out."]}, "run_times": {"this_property": ["Our DFT code, r²SCAN single point (18 atoms, 48 k-points): 8 s on 4 vCPUs (Intel Xeon 6975P-C).", "Our DFT code, r²SCAN DFPT Γ-point phonons, permittivity and Born charges with their ground state (18 atoms, 72 k-points, further k-points of its own for the field's response): 83 s on 16 vCPUs (AMD EPYC)."]}}